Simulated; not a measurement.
{"formula": "C9H7NO4Zn", "space_group": "C2/c", "property": "point defect", "of": {"defect": "H vacancy", "site": ["H", "8f", 0.2265, 0.165, 0.118]}, "method": {"name": "HSE06 supercell at one k-point, with the atoms held where r²SCAN+rVV10 left them after a search in PBEsol, and corrected for its size", "program": "VASP 6.6.1, with our DFT code for the band gap and the permittivities, and pydefect 0.10.1 for the correction"}, "notes": ["Only the nearest neighbours are listed, so longer bonds may be left out.", "The remaining notes are on the crystal's structure and ground state.", "The gap in r²SCAN+rVV10 is typically 20 to 30% too narrow, by our tests."], "caution": "Some of these results are doubtful; see the notes after them.", "structure": {"cell": {"a": 8.498, "b": 13.953, "c": 7.169, "beta": 112.53}, "sites": [["N", "4e", 0, 0.2316, 0.25], ["H", "4e", 0, 0.5061, 0.25], ["H", "8f", 0.1311, 0.2361, 0.8008], ["H", "8f", 0.1512, 0.3185, 0.6243], ["H", "8f", 0.2265, 0.165, 0.118], ["Zn", "4e", 0, 0.0846, 0.25], ["C", "4e", 0, 0.4284, 0.25], ["C", "8f", 0.1385, 0.2787, 0.2503], ["C", "8f", 0.1448, 0.3789, 0.2606], ["C", "8f", 0.1943, 0.0663, 0.7025], ["C", "8f", 0.2208, 0.2805, 0.7653], ["O", "8f", 0.0584, 0.097, 0.5719], ["O", "8f", 0.2093, 0.01, 0.304]], "relaxed_in": "r²SCAN+rVV10", "starting_structure": "a measured one from the Crystallography Open Database"}, "values": {"host_band_gap_eV": 4.69, "stable_charges": [1, 0, -1], "transition_levels": [{"charges": "+1/0", "above_valence_band_eV": 2.76, "below_conduction_band_eV": 1.94}, {"charges": "0/-1", "above_valence_band_eV": 3.22, "below_conduction_band_eV": 1.47}]}, "ground_state": {"method": "r²SCAN+rVV10", "program": "our DFT code", "energy_above_hull_meV_per_atom": 161, "magnetic_order": "none"}, "notes_on_the_results": {"notes": ["Charges from +3 to −1 were calculated, in a supercell of 88 atoms whose images lie 8.5 Å apart. There, at one mean-value k-point, away from Γ, VASP relaxed ten defect structures with PBEsol, and then, with r²SCAN+rVV10, the best at each charge that the defect held. A relaxation stops, often at its first step in the second functional, once it is predicted to gain under 4 meV more in the first or 8 meV in the second, and that gain is counted. One that runs out of steps may have up to 50 meV left. The size correction (after Kumagai and Oba) uses a static permittivity of 4.2 to 5.0 by axis. Of three sites it is on the one that is lowest at a charge of +1, by 1.78 and 3.10 eV in PBEsol. Its other charges were started only there, and on another site its levels may differ. Of the four sites that H has, only three were calculated.", "VASP then ran HSE06 on three of the defect's structures and on the perfect cell, with the atoms held. Those are the states that were stable in r²SCAN or might become so, and the hybrid hasn't tested any other charge. The valence-band top is the perfect cell's highest level, moved by r²SCAN's step from its k-point to the true top, and the gap of 4.7 eV is HSE06's by our DFT code.", "As the Fermi level rises through the gap, the defect's charge goes from +1 to 0, then −1. (+1/0) lies 2.76 eV above the valence-band top and 1.94 eV below the conduction-band bottom. (0/−1) lies 3.22 eV above the valence-band top and 1.47 eV below the conduction-band bottom.", "Counting from the valence-band top, the study from r²SCAN+rVV10's energies, in the same gap, has (+1/0) at 2.35 eV; (0/−1) at 3.19 eV.", "At a charge of +1, one O atom nearby moves 1.3 Å towards the site, and then has 2 C at 1.35 to 1.46 Å. At a charge of 0, with one unpaired electron and 36% of the atoms' spin on one C, one H atom nearby moves 1.0 Å, to lie between two empty sites, and then has 1 C at 1.08 Å. At a charge of −1, one H atom nearby moves 1.0 Å, to lie between two empty sites, and then has 1 C at 1.08 Å.", "At a charge of +1, HSE06 leaves a force of 0.7 eV/Å, net of any in the perfect cell, on an atom, so that state might gain up to some tenths of an eV by relaxing.", "HSE06 often makes so wide a gap too narrow, by a few tenths of an eV or, in the widest, by over 2 eV, so levels may lie further from one edge or both than is given, and one just inside the true gap may be missed."], "on_the_method": {"known_error": "This sort of defect wasn't checked systematically, but donors' levels deeper than 0.1 eV were 0.3 eV from measured ones on average, and anion vacancies' 0.5 eV."}}, "run_times": {"this_property": ["Our DFT code, r²SCAN single point (44 atoms, 24 k-points): 13 s on 4 vCPUs (AMD EPYC).", "Our DFT code, r²SCAN single point (44 atoms, 120 k-points): 17 s on 16 vCPUs (AMD EPYC).", "Our DFT code, r²SCAN single point with band energies, 2 runs (44 atoms, 24 k-points): 9 s (bands at 38 k-points) and 17 s (bands at 81 k-points) on 16 vCPUs (AMD EPYC).", "Our DFT code, HSE06 single point with band energies (44 atoms, 20 k-points, bands at 2 k-points): 2.2 min on 16 vCPUs (AMD EPYC).", "Our DFT code, r²SCAN single point with band energies (44 atoms, 60 k-points, bands at 4 k-points): 12 s on 16 vCPUs (AMD EPYC).", "Our DFT code, r²SCAN DFPT Γ-point phonons, permittivity and Born charges with their ground state (44 atoms, 24 k-points, further k-points of its own for the field's response): 76 s on 16 vCPUs (AMD EPYC).", "pydefect, finite-size charge corrections, 11 runs: 2 to 3 s each on 4 vCPUs (AMD EPYC), summing to 24 s.", "Its runs, timed or not, include those on the perfect crystal, and the semilocal search for the defect's structures."]}}